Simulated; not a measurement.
{"property": "capture of carriers at a defect's level", "host": "β-Ga₂O₃", "formula": "Ga2O3", "space_group": "C2/m", "defect": "an interstitial H next to an interstitial O", "symbol": "H_i–O_i", "level": "(0/-1)", "method": "Every value is calculated by DFT, and not measured, in our plane-wave PAW DFT code. Each is under its method's name: the screened hybrid HSE06; DD-r²SCAN, which is r²SCAN with a share of 1/ε∞ = 0.265 of unscreened exact exchange; the middle-range hybrid HISS; or plain r²SCAN, whose gap is too narrow. The cell has 170 sites, on r²SCAN's lattice, with one mean-value k-point and smooth cutoffs centred on 510 eV (HSE06 and HISS) and 540 eV (DD-r²SCAN and r²SCAN). Each charge's start came from a search of many sites, shapes and spins in r²SCAN and HSE06, on an earlier build. HSE06 relaxed those starts. To find two states that a downhill path joins, one charge's structure is then given the other charge and relaxed. Each method relaxed both states at those spins, and followed each along the line through the minima, with closed shells kept unpolarised. Lower electronic states were searched for at both minima's structures, and not at the other points. The points take a looser SCF tolerance than the default, which moved a test's energy by under 0.2 meV. Where the carrier leaves its orbital on the defect, the difference of the two curves is extended as a straight line. Levels have Kumagai and Oba's correction (Phys. Rev. B 89, 195205), and count from that method's own band edges. The ions beyond the cell are added, as a second vibration that a point charge displaces, to the relaxation energies, Huang–Rhys factors, light, barriers and cross-sections. Cross-sections follow Alkauskas, Yan and Van de Walle (Phys. Rev. B 90, 075202), on each method's anharmonic curves. All take HSE06's electron–phonon coupling with the bands within 26 meV of the edge, uncorrected for the cell's charge, and a point charge's Sommerfeld factor at HSE06's harmonic mean mass. That analysis is by our own code. There is no spin–orbit coupling, dispersion term, vibrational entropy or narrowing of the gap by vibrations.", "lab_check": {"result": "This kind missed most of the marks that were set before it was compared with measurements. Only its levels passed. The figures are HSE06's, mostly for Si, Ge and GaN, and no gate oxide or silicon nitride was checked.", "levels": "Passed in HSE06 and DD-r²SCAN, and missed in the other two. 55 of 57 were found, and missed by 0.13 eV on average (10% of the gap), and by up to 0.67. DD-r²SCAN's missed by 0.13, HISS's by 0.18 and r²SCAN's by 0.28. Differences within a host missed by 0.14 eV, which is 90% of their mean size, though those over 0.2 eV had the right sign in 93% of pairs. The only three in oxides (Ga₂O₃ and ZnO) were all about 0.4 eV too shallow (34 to 71% of their depth). HSE06's gaps of GaN and AlN are 8% too narrow, and the other hybrids' 5 to 16% too wide. Oxides' gaps may be further off.", "relaxation_energies": "Missed. 20 were too large by 0.17 eV on average (53% of the measured mean), as an offset and not a factor, and the other hybrids' were larger still. In GaN about 0.07 eV of that comes from how the measured ones are defined. Changes within a host were good to 28%, and those over 0.1 eV had the right sign in 96% of pairs. Ten phonon energies were 37% too low, largely as they leave out the ions beyond the cell.", "light": "Missed. All 16 energies were too low, by 0.45 eV on average (17%; DD-r²SCAN's missed by 12% and HISS's by 11%) and by up to 1.3 in ZnO, though changes over 0.2 eV within a host all had the right sign. Ten widths in GaN were within 11% on average, but their order was unreliable.", "cross_sections": "Missed badly. 30 of 44 got a value. The 16 that release under three times their relaxation energy were off by a median factor of 10, and by up to 10⁵. The other 14 were off by a median factor of about 6,000, and by up to 10¹⁰ or more, nearly all too low, as were all 7 at attractive centres.", "barriers": "Missed. The cross-sections' own had a value for only 11, which missed by 0.02 eV on average, or as much as their size. Of the 16 classical barriers on the curves, 8 were under 0.1 eV, and the rest were 0.12 to 2.3 eV. So a high barrier or a small cross-section here doesn't show that the real capture is slow."}, "known_error": "A random sample, of 69 levels of 25 defects, was repeated in HSE06 in a cell about twice as large, at one k-point. In gaps over 2 eV the levels moved by 0.3% of the gap on average, the relaxation energies by 1.5% of their mean and the barriers by 5% of theirs. In narrower gaps those were 1.3%, 7% and 27%, the last mostly in a few cases. Cross-sections typically moved under twofold, but at worst by over 10⁵ (in Ge). By the later, fuller set of those repeats, about one in nine distances between the minima, and one in seven Huang–Rhys factors, moved by 10% or more. Searching 26 crossings in all coordinates changed their barriers by about 20% of their mean, and lowered 5 by over 0.1 eV. In a small cell, VASP's HSE06 repeated 172 sums of the two relaxation energies to 0.3% of their mean in the wider gaps, and to 0.5% in the narrower. In one more it ended in another electronic state, and was 55% higher. A barrier that rests on an extended curve is rough. Searching 61 defects again, with three times the random moves, found a lower state at 7 of their 183 stable charges (4%).", "definitions": "Q is the mass-weighted distance along the straight line from the higher charge's minimum (x = 0) to the lower's (x = 1). A charge's relaxation energy is its energy at the other's structure above its own minimum. Its phonon energy is from the cell's curvature along Q about that minimum, and its Huang–Rhys factor counts the phonons in its relaxation. A barrier on the curves is the least classical energy at which the two states meet, with the carrier at its band's edge. Tunnelling or a crossing off the line can make a real activation energy far lower, and a repulsive centre's field adds to it. Marcus's is (released − λ)²/4λ, for the mean relaxation energy λ, where the two are within twofold. A capture is inverted if it releases more than the final charge's relaxation energy. Light's energies are vertical ones, between the level and that band's edge. They're given where they lie in the gap and both charges keep the carrier on the defect, and don't show that it glows. A width is at half height, for a Gaussian. It takes one vibration along the line for all those in the cell, and so is narrower than they would give wherever soft and stiff ones both take part. A cross-section is for direct capture by many phonons alone, into one final structure, and is the coefficient over √(3kT/m), with the density-of-states mass. It leaves out capture through excited or hydrogen-like states, other vibrations, Auger capture and light, so a real one can be far larger. The carrier is taken to be in its band, though many oxides trap holes by themselves. A host's atom between the sites, with an empty site beside it, has sometimes just swung aside by about 1 Å, with its bonds whole. A small v is a vacancy.", "notes_with_values_in_HSE06_unless_they_name_another_method": ["In this host HSE06 traps a hole with no defect, about 0.24 eV from its band's edge. So a defect binds one only by as much as its level is deeper than that.", "Some of these results are doubtful; see the notes after them."], "band_gap_eV": {"HSE06": 4.21, "DD-r²SCAN": 5.54, "HISS": 5.39, "r²SCAN": 3.02}, "level_above_valence_band_eV": {"HSE06": 2.45, "DD-r²SCAN": 3.21, "HISS": 3.07, "r²SCAN": 1.66}, "distance_between_the_minima_u½Å": {"HSE06": 3.98, "DD-r²SCAN": 4.03, "HISS": 4.05, "r²SCAN": 3.9}, "longest_move_of_an_atom_Å": {"HSE06": 0.36, "DD-r²SCAN": 0.36, "HISS": 0.37, "r²SCAN": 0.35}, "part_of_each_relaxation_energy_from_ions_beyond_the_cell_eV": 0.3, "states": [{"charge": 0, "net_spin_μB": 1, "structure_in_HSE06": "One H lies between the sites, with 1 O at 1.01 Å. One O lies between the sites, with 1 H at 1.01 Å, 3 Ga at 1.92 to 2.42 Å and 3 O at 2.02 to 2.44 Å. One O lies between the sites, with 2 Ga at 1.87 to 1.94 Å, 2 O at 2.02 to 2.32 Å and 1 H at 2.42 Å. A 3-fold site of O is empty, 1.88 Å from the H, 1.18 Å from the O and 1.09 Å from the O.", "relaxation_energy_eV": {"HSE06": 1.71, "DD-r²SCAN": 1.9, "HISS": 1.99, "r²SCAN": 1.37}, "phonon_energy_meV": {"HSE06": 30, "DD-r²SCAN": 31, "HISS": 32, "r²SCAN": 29}, "Huang_Rhys_factor": {"HSE06": 50.0, "DD-r²SCAN": 55.0, "HISS": 57.0, "r²SCAN": 41.0}}, {"charge": -1, "net_spin_μB": 0, "structure_in_HSE06": "One H lies between the sites, with 1 O at 1.00 Å. One O lies between the sites, with 1 H at 1.00 Å, 3 Ga at 1.92 to 2.13 Å and 4 O at 2.30 to 2.45 Å. One O lies between the sites, with 3 Ga at 1.84 to 2.00 Å and 1 O at 2.33 Å. A 3-fold site of O is empty, 1.93 Å from the H, 1.37 Å from the O and 1.38 Å from the O.", "relaxation_energy_eV": {"HSE06": 2.14, "DD-r²SCAN": 2.2, "HISS": 2.26, "r²SCAN": 1.95}, "phonon_energy_meV": {"HSE06": 37, "DD-r²SCAN": 37, "HISS": 38, "r²SCAN": 36}, "Huang_Rhys_factor": {"HSE06": 54.0, "DD-r²SCAN": 55.0, "HISS": 56.0, "r²SCAN": 49.0}}], "electron_capture": {"reaction": "H_i–O_i(0) + e⁻ → H_i–O_i(-1)", "centre": "neutral", "energy_released_eV": {"HSE06": 1.76, "DD-r²SCAN": 2.33, "HISS": 2.32, "r²SCAN": 1.36}, "barrier_on_the_curves_eV": {"HSE06": 0.02, "DD-r²SCAN": 0.0, "HISS": 0.0, "r²SCAN": 0.05}, "Marcus's_barrier_eV": {"HSE06": 0.0, "DD-r²SCAN": 0.01, "HISS": 0.0, "r²SCAN": 0.01}, "emitted_light_eV": {"DD-r²SCAN": 0.13, "HISS": 0.07}, "absorbed_light_that_frees_the_carrier_eV": {"HSE06": 3.47, "DD-r²SCAN": 4.23, "HISS": 4.31, "r²SCAN": 2.72}, "doubts_on_the_cross_section": "With the coupling at H_i–O_i(0) instead, HSE06 gives 2.7e-15 cm².", "direct_multiphonon_cross_section_at_300_K_cm²": {"HSE06": 1.8e-16, "DD-r²SCAN": 3.7e-16, "HISS": 3.9e-16, "r²SCAN": 5.9e-17}, "its_range_among_the_hybrids_in_decades": 0.3, "in_HSE06": {"coupling_eV_per_u½Å": 0.0052, "coupling_taken_at": "H_i–O_i(-1)", "Sommerfeld_factor_at_300_K": 1.0, "coefficient_at_300_K_cm³_per_s": 4.1e-09, "cross_section_cm²": {"150 K": 2.5e-16, "450 K": 1.5e-16}, "its_activation_energy_near_300_K_eV": -0.01}}, "hole_capture": {"reaction": "H_i–O_i(-1) + h⁺ → H_i–O_i(0)", "centre": "attractive", "energy_released_eV": {"HSE06": 2.45, "DD-r²SCAN": 3.21, "HISS": 3.07, "r²SCAN": 1.66}, "barrier_rests_on_an_extended_curve_in": "HSE06, DD-r²SCAN, HISS and r²SCAN", "barrier_on_the_curves_eV": {"DD-r²SCAN": "0.3 to 0.5, by where the extension begins", "HISS": "0.2 to 0.3, by where the extension begins", "r²SCAN": 0.01}, "Marcus's_barrier_eV": {"HSE06": 0.04, "DD-r²SCAN": 0.17, "HISS": 0.1, "r²SCAN": 0.0}, "emitted_light_eV": {"HSE06": 0.74, "DD-r²SCAN": 1.31, "HISS": 1.08, "r²SCAN": 0.3}, "its_width_at_0_K_eV": {"HSE06": 0.49, "DD-r²SCAN": 0.52, "HISS": 0.54}, "absorbed_light_that_frees_the_carrier_eV": {"DD-r²SCAN": 5.41, "HISS": 5.32}, "doubts_on_the_cross_section": "An attractive centre often captures much faster through its hydrogen-like states. A value over 1.1e-14 cm² passes what s-wave scattering allows at 300 K, so it only shows that the capture is very fast.", "direct_multiphonon_cross_section_at_300_K_cm²": {"HSE06": 8e-16, "r²SCAN": 3.1e-14}, "in_HSE06": {"coupling_eV_per_u½Å": 0.0046, "coupling_taken_at": "H_i–O_i(0)", "Sommerfeld_factor_at_300_K": 28.0, "coefficient_at_300_K_cm³_per_s": 4.8e-09, "cross_section_cm²": {"150 K": 8.4e-16, "450 K": 1e-15}, "its_activation_energy_near_300_K_eV": 0.01}}, "agreement_between_methods": {"the_level_lies": {"in the gap's upper half": "HSE06, DD-r²SCAN, HISS and r²SCAN"}, "the_lower_barrier_on_the_curves_is": {"the electron's": "HSE06", "neither, within 0.05 eV or both too high": "r²SCAN"}, "the_electron's_capture_is": {"not inverted": "HSE06 and r²SCAN", "inverted": "DD-r²SCAN and HISS"}, "the_hole's_capture_is": {"inverted": "HSE06, DD-r²SCAN, HISS and r²SCAN"}, "range_of_λ_among_the_hybrids_as_percent_of_its_mean": 10}, "atoms_in_HSE06": {"orbital_that_takes_the_carrier": "By Löwdin's projections at x = 0.5 and one k-point, which can make like atoms differ, it has 57% on O2 (mostly p), 20% on O1 (mostly p) and 9% on O4 (mostly p), and 0% on the half of the atoms that is furthest from the defect.", "bonds_and_near_distances_that_change_most_Å_from_0_to_-1": ["Ga6–O2 2.576 → 1.996", "O1–O2 2.02 → 2.41", "Ga5–O1 2.424 → 2.132", "Ga1–O6 2.078 → 2.219", "O9–Ga6 1.853 → 1.958", "Ga3–O2 1.940 → 1.837", "O4–Ga7 1.877 → 1.806"], "columns": "atom | place at x = 0, in Å from the defect's middle | move to x = 1, in Å | moments at x = 0 and 1, in μB | Bader charges likewise", "nearest_atoms": ["H1 | 0.77 0.91 -0.35 | 0.00 0.03 -0.06 | 0.01 0.00 | 0.65 0.64", "O1 | -0.19 0.72 -0.08 | -0.01 0.15 -0.14 | 0.24 0.00 | -1.21 -1.35", "O2 | -0.14 -1.30 0.02 | -0.13 -0.24 -0.24 | 0.64 0.00 | -0.91 -1.34", "O3 | 2.10 1.18 -0.77 | 0.06 -0.01 -0.02 | 0.00 0.00 | -1.35 -1.35", "Ga1 | -0.80 -1.99 1.63 | 0.06 -0.08 -0.14 | 0.01 0.00 | 2.04 2.03", "Ga2 | -0.78 1.39 1.62 | 0.03 0.01 -0.05 | 0.00 0.00 | 2.06 2.05", "Ga3 | -0.97 -0.37 -1.47 | -0.01 0.00 0.02 | 0.00 0.00 | 2.02 2.01", "Ga4 | 2.57 1.21 1.04 | 0.01 0.00 -0.02 | 0.00 0.00 | 1.97 1.97", "O4 | -0.48 -3.56 0.43 | 0.05 -0.19 0.08 | 0.07 0.00 | -1.31 -1.35", "O5 | -0.50 2.96 0.45 | -0.01 0.07 0.04 | 0.02 0.00 | -1.33 -1.34", "Ga5 | -0.96 2.66 -1.31 | 0.03 -0.07 0.05 | 0.00 0.00 | 1.99 2.00", "O6 | -0.93 -0.31 2.85 | 0.01 0.01 -0.04 | 0.00 0.00 | -1.34 -1.34", "O7 | -1.98 1.18 -1.77 | -0.04 -0.01 -0.04 | 0.00 0.00 | -1.33 -1.33", "Ga6 | -0.91 -3.35 -1.33 | 0.07 0.18 0.12 | 0.01 0.00 | 1.99 2.01", "O8 | -1.97 -1.89 -1.76 | -0.06 0.02 -0.16 | 0.00 0.00 | -1.33 -1.34", "Ga7 | -0.80 -5.00 1.59 | -0.04 -0.08 0.06 | 0.01 0.00 | 2.05 2.04", "O9 | -1.89 -4.89 -1.66 | 0.03 0.10 0.04 | 0.00 0.00 | -1.34 -1.34"]}, "curves_in_HSE06": {"columns": "x | Q in u½Å | the cell's energy in eV above its own minimum, of H_i–O_i(0) | of H_i–O_i(-1). Brackets mark a point that the curve leaves out, as one charge's electrons are changing their state there or before it, and a dash one that wasn't obtained.", "points": ["-1.09 | -4.33 | 2.621 | –", "-0.83 | -3.29 | 1.423 | –", "-0.56 | -2.23 | 0.621 | (3.978)", "-0.29 | -1.17 | 0.160 | 2.979", "0.00 | 0.00 | 0.000 | 1.842", "0.25 | 1.00 | 0.105 | 1.078", "0.50 | 1.99 | 0.399 | 0.510", "0.75 | 2.99 | 0.848 | 0.140", "1.00 | 3.98 | 1.410 | 0.000", "1.26 | 5.01 | (2.012) | 0.195", "1.44 | 5.73 | – | 0.648", "1.61 | 6.42 | – | 1.460", "1.77 | 7.04 | – | 2.673"]}, "host_crystal": {"primitive_cell_Å": ["0.0000 3.0398 0.0000", "-1.3888 0.0000 5.6410", "6.1283 -1.5199 0.0022"], "supercell_matrix": [[-2, -2, -1], [-4, 1, 0], [1, -1, -2]], "nearest_image_Å": 12.6, "means_over_directions_in_r²SCAN": {"optical_permittivity": 3.78, "static_permittivity": 11.0, "mean_longitudinal_optical_phonon_meV": 80}, "masses_of_one_band_and_valley_in_HSE06": {"electron": {"density_of_states": 0.27, "harmonic_mean": 0.27}, "hole": {"density_of_states": 3.7, "harmonic_mean": 3.6}}}, "notes_on_the_results": {"notes_with_values_in_HSE06_unless_they_name_another_method": ["H_i–O_i(0) is never the lowest charge (a negative U), by at least 0.56 eV: +1 and -1 are equal at 2.56 eV from the valence band's edge.", "This H_i–O_i(-1) lies 0.45 eV above the lowest that was found at that charge, and so is metastable. The level between the two charges' lowest states is at 2.00 eV from the valence band's edge.", "In r²SCAN the carrier changes its orbital on the defect between the minima. The curves keep to one orbital, so barriers beyond that change are less sure."]}, "run_times": ["HSE06 relaxation and search for lower electronic states in our DFT code, 4 runs (172 atoms): 26 to 49 s each on one H100.", "HSE06 in our DFT code: both charges' relaxations, the points of both curves, and the searches for lower electronic states (172 atoms): 177 s on one H100.", "HSE06 relaxation of the perfect supercell, and band edges in the primitive cell, in our DFT code (170 atoms): 19 s on one H200.", "HSE06 electron–phonon couplings with the band edges in our DFT code (172 atoms): 176 s on one H100.", "DD-r²SCAN in our DFT code: both charges' relaxations, the points of both curves, and the searches for lower electronic states (172 atoms): 294 s on one H100.", "DD-r²SCAN relaxation of the perfect supercell, and band edges in the primitive cell, in our DFT code (170 atoms): 17 s on one H200.", "HISS in our DFT code: both charges' relaxations, the points of both curves, and the searches for lower electronic states (172 atoms): 320 s on one H100.", "HISS relaxation of the perfect supercell, and band edges in the primitive cell, in our DFT code (170 atoms): 51 s on one H200.", "r²SCAN in our DFT code: both charges' relaxations, the points of both curves, and the searches for lower electronic states (172 atoms): 995 s on 32 vCPUs (AMD EPYC 9755).", "r²SCAN relaxation of the perfect supercell, and band edges in the primitive cell, in our DFT code (170 atoms): 20 s on 32 vCPUs (AMD EPYC)."]}